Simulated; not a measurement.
{"subject": "Segregation of Ni in place of Si to the (011) twin boundary of TiSi2 (C54)", "series": ["Guests in place of Si at the (011) twin boundary of TiSi2 (C54), in which the guest changes", "Ni in place of Si at the grain boundaries of TiSi2 (C54), in which the boundary changes"], "method": "Plane-wave PAW r²SCAN, at a cutoff of 480 eV, with no spin–orbit coupling, zero-point energy or entropy. The periodic cell has 192 sites and one guest for every 1.13 nm² of the boundary, 11.2 Å from its images. Its size is fixed, and its second boundary, whose atoms are held, is 12.0 Å away. The learned potential PET-MAD proposed forms at the boundary from 24 starts. r²SCAN relaxed 2 of those forms, mostly the likeliest to be lowest. The perfect crystal, in a cell of 96 sites, was searched likewise. Throughout, the perfect crystal included, the guest replaces one Si atom. It may prefer another sort of site, which isn't compared here. A guest beside a vacancy wasn't tried, and a large one may lie lower there. Relaxations ran to 0.015 eV/Å, looser than the program's default, on 4 k-points with a Gaussian smearing of 0.25 eV. Each energy is a single point on 22 k-points, at a smearing of 0.15 eV, with a search for lower electronic states, extrapolated to no smearing. In those the program solves a few k-points and interpolates to the rest, which isn't its default, and the search's trials take a coarser mesh. The other cells' meshes are about as dense. The other methods are such single points on r²SCAN's lowest structures, scaled to their own volume of TiSi2: PBEsol (360 eV, lengths × 0.996) and RPBE (360 eV, lengths × 1.0114). Neighbours are an element's atoms up to 1.25 times as far as its nearest. A segregation energy is a form's energy less that of the guest's lowest form in the perfect crystal, so a negative one means that the boundary binds it. Whether the guest would dissolve or precipitate isn't tested.", "known_errors": "In our tests on 6 cases in conducting compounds, twice the area moved the lowest segregation energy by 0.03 eV on average (3% of the mean size, and at most 0.05 eV), and the change in the work of separation by 0.02 eV on average (2% of the mean size, and at most 0.03 eV). Harder searches on other potentials found a form over 0.05 eV lower, in the bulk or at the boundary, in 1 of 20 random cases, and on the faces in 1 of 20. The wider cells were of NiAl, RuAl and TiN, the searches were in those, ZrN and TaN, and neither had a silicide or an antisite.", "lab_check": "Too few measurements could be compared to pass or fail our segregation energies in conducting compounds. Against the only one, a loosely measured free energy in NiAl, r²SCAN bound the guest too strongly, by 438% of the measured size.", "clean_boundary": {"method": "r²SCAN", "crystal": "C54", "disorientation_deg": 88.03, "energy_J_m2": 0.273, "excess_volume_A": 0.12, "work_of_separation_J_m2": 3.71, "roomiest_hole_radius_A": 2.19, "roomiest_hole_radius_in_the_bulk_A": 1.74, "repeat_in_coincidence_cells": 1, "found_by": "A search of 1,394 trials on interatomic potentials, ranked by the learned PET-MAD, varied the grains' slide, the boundary's number of atoms and its repeat, at the crystal's composition. r²SCAN relaxed the lowest candidates, and this is the lowest of those that ended soundly, or the simplest that ties with it."}, "in_the_perfect_crystal": [{"form": "in place of Si", "r²SCAN": {"site_without_the_guest": {"neighbours": "5 Si at a mean 2.66 Å and 5 Ti at a mean 2.67 Å", "Voronoi_volume_A3": 13.9}, "guest_to_neighbours_A": {"Si": [2.43, 2.43, 2.47, 2.64, 2.65], "Ti": [2.6, 2.6, 2.74, 2.75, 2.82]}, "guest_Voronoi_volume_A3": 13.2, "largest_move_of_the_host_A": 0.18, "guest_Bader_charge_e": -0.55}}], "at_the_boundary": [{"form": "in place of Si, 1.1 Å from the plane", "such_places_per_nm2": 14.13, "r²SCAN": {"site_without_the_guest": {"neighbours": "4 Si at a mean 2.55 Å and 5 Ti at a mean 2.67 Å", "Voronoi_volume_A3": 14.1}, "guest_to_neighbours_A": {"Si": [2.24, 2.39, 2.52, 2.59], "Ti": [2.53, 2.65, 2.7, 2.78, 2.84]}, "guest_Voronoi_volume_A3": 13.5, "largest_move_of_the_host_A": 0.17, "guest_Bader_charge_e": -0.63, "segregation_energy_eV": -0.55}}, {"form": "in place of Si, 2.0 Å from the plane", "such_places_per_nm2": 14.13, "r²SCAN": {"site_without_the_guest": {"neighbours": "5 Si at a mean 2.63 Å and 5 Ti at a mean 2.69 Å", "Voronoi_volume_A3": 14.1}, "guest_to_neighbours_A": {"Si": [2.33, 2.44, 2.45, 2.45, 2.49], "Ti": [2.65, 2.65, 2.75, 2.82, 2.83]}, "guest_Voronoi_volume_A3": 12.9, "largest_move_of_the_host_A": 0.34, "guest_Bader_charge_e": -0.64, "segregation_energy_eV": -0.41}}], "lowest_form": {"segregation_energy_eV": {"r²SCAN": -0.55, "PBEsol": -0.53, "RPBE": -0.49}, "agreement": "The methods agree on the sign. In r²SCAN, PBEsol and RPBE the boundary binds the guest. They span 0.06 eV, or 11% of the largest."}, "cohesion": {"method": "The cell is parted at the weakest cut that was found for the clean boundary (others may be as weak) by 13 Å of vacuum, with a dipole correction, and relaxed. The change in the work of separation is the guest's energy on the faces less that in its lowest form at the boundary (Rice and Wang's measure), so a positive one strengthens it and a negative one embrittles it. This is ideal brittle parting, with no plasticity, and it matters only as far as the guest gathers there. r²SCAN relaxed 4 of the potential's forms on the faces.", "lab_check": "Too few measurements could be compared to pass or fail our changes to cohesion in conducting compounds. r²SCAN had the right sign for 0 of 2 guests that mechanical tests find to strengthen NiAl's boundaries, or for 2 of 2 with the guest left where the cut finds it. No other compound was checked.", "doubts": ["Some of these results are doubtful; see the notes after them."], "with_the_guest_in_its_lowest_form_on_or_just_under_either_face": {"form": "in place of Si, 0.2 Å beneath the outermost plane of a face", "r²SCAN": {"site_without_the_guest": {"neighbours": "3 Si at a mean 2.42 Å and 3 Ti at a mean 2.82 Å"}, "guest_off_that_site_A": 0.37, "guest_to_neighbours_A": {"Si": [2.23, 2.23, 2.24], "Ti": [2.61, 2.67, 3.14]}, "largest_move_of_the_host_A": 0.42, "guest_Bader_charge_e": -0.67, "change_in_work_function_eV": -0.02, "segregation_energy_eV": -1.22}, "change_in_work_of_separation_eV_per_guest": {"r²SCAN": -0.67, "PBEsol": -0.68, "RPBE": -0.61}, "at_this_coverage": {"r²SCAN": {"J_m2": -0.09, "percent_of_the_clean_work": -2.6}}, "agreement": "The methods agree on the sign. In r²SCAN, PBEsol and RPBE it lowers the work of separation of the boundary. They span 0.07 eV, or 10% of the largest."}, "with_the_guest_left_where_that_cut_finds_it": "the same form", "notes_on_the_results": {"doubts": ["Relaxed again without the guest, the host of the lowest form on the faces ends in another form, 0.25 eV below the clean parted cell in r²SCAN. The guest's energies there count from that host. If it takes that form only once the guest has gone, they're too high by as much."]}}, "structure": {"about": "The lowest form at the boundary, relaxed in r²SCAN, in Å, from the guest outwards. The boundary is normal to z.", "cell": [[9.558, 5.923, 0.0], [-9.558, 5.923, 0.0], [0.0, 0.0, 23.911]], "atoms": "Ni 0.00 0.00 0.00; Si -0.02 0.03 2.24; Si 1.06 1.98 -0.81; Si 2.21 -0.93 -0.78; Ti -1.29 1.11 -1.87; Si -2.31 -0.93 -0.73; Ti 1.07 -2.09 1.23; Ti -0.07 -1.93 -1.89; Ti 2.33 0.95 1.19; Ti -2.40 0.96 1.18; Si 1.09 0.17 -2.74; Si -1.24 2.95 0.02; Si -1.26 -2.98 0.03; Si 1.12 2.01 3.19; Si -1.27 2.98 2.33; Si -1.29 -2.96 2.34; Si 2.30 -0.95 3.18; Ti 3.49 1.07 -1.85; Si -2.44 -0.95 3.17; Si -1.28 -0.86 -3.84; Si 1.12 -3.92 -0.81; Ti 1.09 3.91 1.19; Si -3.66 2.01 -0.81; Ti -3.70 -2.03 1.18; Si -0.07 2.12 -3.84; Ti -0.06 4.07 -1.85; Ti -1.26 1.08 4.19; Si 3.47 -2.93 0.03; Si 3.48 2.96 0.02; Si -3.63 0.14 -2.77; Si 2.31 -2.80 -2.79; Ti -0.06 -1.88 4.20; Si -2.48 -2.80 -2.78; Si 4.70 0.00 0.03; Si 2.29 3.11 -2.77; Si -4.81 0.01 0.02; Si -2.47 3.13 -2.81; Si 3.50 -2.96 2.34; Si 3.50 2.97 2.34; Si 1.12 -3.94 3.20; Ti 1.12 -1.78 -4.79; Si -3.66 2.01 3.18; Si 4.71 0.00 2.34; Si 3.51 -0.86 -3.84; Si 1.13 0.15 5.16; Ti -1.28 -4.84 -1.85; Si -4.83 0.00 2.33; Ti 4.71 -1.87 -1.84; Ti 2.31 1.18 -4.78; Si -0.07 -3.84 -3.86; Ti -4.83 -1.88 -1.83; Ti -2.46 1.18 -4.79; Ti 3.50 1.08 4.22; Si -0.07 0.26 -5.74; Ti -0.06 4.05 4.22; Si 5.89 2.00 -0.81; Ti -3.66 -1.79 -4.79; Ti 5.86 -2.02 1.18; Si -3.64 0.15 5.16; Si 2.32 -2.81 5.17; Si -2.47 -2.81 5.16; Si -1.26 -0.86 6.20; Ti -6.05 1.08 -1.84; Si 4.71 2.10 -3.84; Ti 1.13 4.14 -4.80; Si 2.31 3.11 5.16; Si -1.27 -2.71 -5.75; Si -1.27 5.07 -3.85; Si -2.46 3.11 5.16; Si -4.84 2.09 -3.84; Si 5.91 0.15 -2.80; Ti -1.28 -4.84 4.22; Si -0.07 2.10 6.20; Ti 4.72 -1.88 4.21; Ti -4.84 -1.88 4.21; Si -1.27 3.22 -5.76; Si 5.89 2.00 3.18; Si 3.51 -0.86 6.21; Si 2.31 -0.75 -6.79; Si -6.05 -0.87 -3.83; Si 7.11 -0.96 -0.81; Si 1.13 2.21 -6.79; Si 3.51 -2.70 -5.74; Si -2.47 -0.75 -6.79; Ti 7.13 0.93 1.19; Si -0.06 -3.82 6.21; Si -7.23 -0.95 -0.81; Ti -7.20 0.95 1.19; Si 4.71 0.26 -5.75; Ti -6.05 1.08 4.22; Si 3.51 3.22 -5.74; Ti 1.13 -1.79 7.16; Si -4.85 0.26 -5.74; Ti 2.32 1.18 7.16; Ti -2.46 1.18 7.16; Ti 5.90 -1.78 -4.80; Si 1.13 -3.72 -6.80; Si 7.10 -0.96 3.18; Si 5.91 0.15 5.17; Ti -0.06 -1.68 -7.74; Ti -1.28 1.27 -7.74; Si -7.23 -0.95 3.18; Si -3.65 2.21 -6.79; Si 4.71 2.10 6.21; Si -0.07 -5.67 -5.75; Si -1.27 5.06 6.21; Si -0.06 0.26 8.11; Si -4.84 2.10 6.21; Ti -3.65 -1.78 7.16; Ti 1.13 4.13 7.16; Ti 3.50 1.27 -7.74; Ti 7.09 1.18 -4.80; Si -1.27 -2.70 8.11; Si -6.04 -0.86 6.21; Ti -7.24 1.18 -4.80; Si -1.27 3.22 8.11; Ti -0.06 4.24 -7.75; Si 1.12 0.35 -8.78; Si -8.42 0.15 -2.81; Ti -1.28 -4.65 -7.75; Ti 4.72 -1.69 -7.74; Si 3.51 -2.70 8.12; Si 5.91 2.21 -6.80; Ti -4.84 -1.69 -7.74; Si 4.71 0.26 8.12; Si 3.51 3.22 8.12; Si 2.33 -2.61 -8.78; Ti 5.91 -1.79 7.16; Si -4.84 0.26 8.12; Si 2.31 -0.75 9.16; Si -2.45 -2.61 -8.78; Si 1.13 2.21 9.16; Si 9.50 0.01 0.03; Si -2.47 -0.75 9.16; Si -3.66 0.35 -8.78; Si 2.33 3.31 -8.78; Si -2.45 3.31 -8.78; Si -1.28 -0.61 -9.62; Si 9.50 0.00 2.34; Si 7.09 -0.75 -6.79; Si -8.42 0.15 5.17; Si -0.06 -5.67 8.12; Si -0.06 2.35 -9.62; Ti -6.06 1.28 -7.74; Si 1.13 -3.72 9.16; Si -7.25 -0.75 -6.79; Si -3.64 2.21 9.16; Ti 7.10 1.18 7.16; Ti -0.06 -1.69 10.11; Ti -7.24 1.18 7.16; Si 3.50 -0.61 -9.62; Si -0.06 -3.57 -9.62; Ti -1.28 1.27 10.11; Si 5.90 0.35 -8.78; Ti 3.50 1.27 10.11; Ti 1.09 -1.55 -10.77; Ti -0.06 4.24 10.11; Si 4.72 2.35 -9.62; Si -4.83 2.35 -9.62; Ti 2.36 1.41 -10.77; Si 5.91 2.21 9.16; Ti -2.42 1.41 -10.77; Ti -1.28 -4.65 10.11; Si 1.12 0.35 11.15; Ti 4.72 -1.69 10.11; Ti -4.83 -1.69 10.11; Si -6.06 -0.61 -9.62; Ti -3.69 -1.55 -10.77; Si 7.09 -0.76 9.16; Ti 1.09 4.37 -10.77; Si 2.33 -2.61 11.15; Si -7.24 -0.76 9.16; Si -2.45 -2.61 11.15; Si -3.66 0.35 11.15; Ti -6.06 1.27 10.11; Si 2.33 3.31 11.15; Si -2.45 3.31 11.15; Si -1.28 -0.61 -11.93; Si -0.06 2.35 -11.93; Si -8.44 0.35 -8.78; Ti 5.86 -1.55 -10.77; Si 3.50 -0.61 -11.93; Si -0.06 -3.57 -11.93; Si 5.90 0.35 11.15; Si 8.28 -0.61 -9.62; Ti 7.14 1.41 -10.77; Ti -7.20 1.41 -10.77; Si 4.72 2.35 -11.93; Si -4.83 2.35 -11.93; Si -6.06 -0.61 -11.93; Si -8.44 0.35 11.15; Si 8.28 -0.61 -11.93"}, "run_times": ["relaxations with the learned potential PET-MAD, which propose the guest's sites, 3 runs (96 to 192 atoms): 48 to 254 s each on 16 vCPUs (AMD EPYC, Intel Xeon).", "r²SCAN relaxation, 4 runs (96 to 192 atoms): 104 to 395 s each on 8 vCPUs (AMD EPYC).", "r²SCAN single point, with a search for lower electronic states, in the DFT code (96 atoms): 502 s on 8 vCPUs (AMD EPYC).", "r²SCAN single point, with a search for lower electronic states, in the DFT code, 7 runs (96 to 192 atoms): 21 to 72 s each on one H200.", "PBEsol stresses of the perfect crystal, for its lattice, in the DFT code (6 atoms): 76 s on 16 vCPUs (AMD EPYC).", "PBEsol single point, with a search for lower electronic states, in the DFT code, 2 runs (96 atoms): 198 to 225 s each on 8 vCPUs (AMD EPYC, Intel Xeon).", "RPBE stresses of the perfect crystal, for its lattice, in the DFT code (6 atoms): 59 s on 16 vCPUs (AMD EPYC).", "RPBE single point, with a search for lower electronic states, in the DFT code, 2 runs (96 atoms): 158 to 172 s each on 8 vCPUs (AMD EPYC, Intel Xeon).", "r²SCAN relaxation, 8 runs (192 atoms): 15 to 51 s each on one H200.", "r²SCAN single point, with a search for lower electronic states, in the DFT code, 2 runs (192 atoms): 43 to 56 s each on one H100.", "PBEsol single point, with a search for lower electronic states, in the DFT code, 5 runs (192 atoms): 24 to 33 s each on one H200.", "RPBE single point, with a search for lower electronic states, in the DFT code, 4 runs (192 atoms): 20 to 31 s each on one H200.", "r²SCAN relaxation, 2 runs (192 atoms): 25 to 36 s each on one H100.", "RPBE single point, with a search for lower electronic states, in the DFT code (192 atoms): 30 s on one H100."]}